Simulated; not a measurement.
{"formula": "Ag2AsSe5", "space_group": "P1", "property": "plasma frequency and Fermi velocity", "method": {"name": "r²SCAN+rVV10", "program": "The DFT code and BoltzTraP2 26.3.1", "known_error": "In our tests on 28 metals, its plasma frequencies missed the measured ones by 13% in the median and were mostly too high, most of all in the magnets Fe and FeSn, at 1.7 and 2.6 times the measured."}, "notes": ["BoltzTraP2 interpolated the bands from 530 irreducible k-points. The sums over the Fermi surface are at 300 K, without spin–orbit coupling. The plasma frequency is Drude's, unscreened. All electrons are taken to have one mean free path λ, which isn't calculated. Correlations that make electrons heavier are left out."], "structure": {"cell": {"a": 5.564, "b": 6.197, "c": 7.408, "alpha": 64.46, "beta": 71.89, "gamma": 79.84}, "sites": [["Ag", "1a", 0, 0, 0], ["Ag", "1a", 0.4497, 0.4781, 0.3789], ["As", "1a", 0.5155, 0.5691, 0.9369], ["Se", "1a", 0.0416, 0.2472, 0.6142], ["Se", "1a", 0.1848, 0.9043, 0.3044], ["Se", "1a", 0.5283, 0.1459, 0.1895], ["Se", "1a", 0.7124, 0.5371, 0.5994], ["Se", "1a", 0.868, 0.574, 0.0458]], "relaxed_in": "r²SCAN+rVV10", "starting_structure": "a calculated one from the Alexandria database"}, "values": {"plasma_frequency_eV": 1.44, "rms_fermi_velocity_1e5_m_per_s": 2.16, "resistivity_times_mean_free_path_1e-16_ohm_m2": 55.0, "lowest_plasma_frequency_eV": 1.21, "highest_plasma_frequency_eV": 1.8, "resistivity_times_mean_free_path_along_best_axis_1e-16_ohm_m2": 37.0, "resistivity_times_mean_free_path_along_worst_axis_1e-16_ohm_m2": 74.7}, "ground_state": {"method": "r²SCAN+rVV10", "program": "dft", "energy_above_hull_meV_per_atom": 148, "magnetic_order": "none"}, "notes_on_the_results": {"notes": ["The plasma frequency is 1.80 eV at 17° from a, 1.24 at 14° from [1−1−1] and 1.21 at 21° from [01−1], with a root mean square of 1.44. On their own k-mesh, these sums have 0.47 states per eV and atom at the Fermi level.", "The resistivity times λ is 37.0 × 10⁻¹⁶ Ω m² at 19° from a, 70.9 at 18° from [1−1−1] and 74.7 at 23° from the normal to the ac plane, with a harmonic mean of 55.0."]}, "run_times": {"this_property": ["r²SCAN+rVV10 single point with band energies, 3 runs (8 atoms, 245 k-points): from 27 s (bands at 182 k-points) to 33 s (bands at 530 k-points) on 16 vCPUs (AMD EPYC), summing to 90 s.", "BoltzTraP2, band interpolation and Boltzmann transport, 2 runs (8 atoms, 2 bands): 2 s (182 irreducible k-points) and 3 s (530 irreducible k-points) on 4 vCPUs (Intel Xeon).", "Together these used 24 vCPU-minutes."]}}